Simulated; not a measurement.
{"formula": "NaBiMgS3", "space_group": "P2_1/m", "property": "relaxed structure and formation energy", "method": {"name": "r²SCAN", "program": "dft", "known_error": "On compounds other than oxides and halides in our tests, it missed measured formation enthalpies by 0.06 eV per atom and volumes by 1.6% on average. Its competing phases and elements may have used any of our builds. Put on one zero, their energies agreed within 0.13 meV per atom in nine of ten, but about one magnetic run in fifty ended in another state."}, "notes": ["A learned potential took the relaxation's first steps, and DFT finished it. No distortion of lower symmetry was looked for, except any that an order of spins or orbitals brings, so the crystal may be unstable against one.", "The values with spin–orbit coupling rest on a further run, with no atom moved. All the others leave it out. In our tests on four compounds of Pb, formation energies lay 0.12 eV per atom below measured enthalpies on average without the coupling, and 0.03 below with it.", "The hull is built from a list of measured and predicted phases of these elements, in the same method. Most of those were relaxed by a learned potential and then loosely by DFT, which in a few left the potential's cell as it was.", "Without spin–orbit coupling, which lowers free atoms of Tl, Pb, Bi and Po, the cohesive energy is too high.", "A label such as S1 counts that element's sites, in the structure's order.", "Our list of phases has no other structure of this formula, so none was compared.", "Without spin–orbit coupling, the gap in r²SCAN of a compound of Pb, Bi or Po can be far wider than the real one, as it is in PbTe and Bi₂Te₃.", "With spin–orbit coupling a gap in r²SCAN is usually too narrow, so it needn't be nearer the real one than the gap without."], "values": {"formation_energy_eV_per_atom": -1.111, "energy_above_hull_meV_per_atom": 34, "cohesive_energy_eV_per_atom": 3.43, "band_gap_eV": 2.1, "gap_is_direct": true, "least_direct_gap_eV": 2.1, "density_g_per_cm3": 4.53, "volume_Å3_per_atom": 21.55, "magnetic_order": "none", "formation_energy_with_spin_orbit_eV_per_atom": -1.051, "band_gap_with_spin_orbit_eV": 1.37, "least_direct_gap_with_spin_orbit_eV": 1.37, "dimensions_of_bonding": 3, "is_polar": false, "nearest_neighbours_Å": {"Mg–S": 2.6, "Bi–S": 2.76, "Na–S": 2.83}, "neighbours": {"Na": "6 S (2 at 2.83, 2 at 2.87 and 2 at 2.91 Å) [NaS₆ octahedron, angles 84 to 95°]", "Bi": "6 S at 2.76 to 2.89 Å [BiS₆ octahedron, angles 86 to 95°]", "Mg": "6 S at 2.60 to 2.73 Å [MgS₆ octahedron, angles 85 to 98°]", "S1": "3 Mg (2 at 2.60 and 1 at 2.70 Å), 1 Bi at 2.76 Å and 2 Na at 2.87 Å", "S2": "3 Mg (1 at 2.64 and 2 at 2.73 Å), 1 Na at 2.83 Å and 2 Bi at 2.87 Å", "S3": "3 Bi (2 at 2.77 and 1 at 2.89 Å) and 3 Na (1 at 2.83 and 2 at 2.91 Å)"}, "shortest_distances_of_other_pairs_Å": {"Na–Mg": 3.81, "Bi–Mg": 3.84, "Na–Bi": 3.87, "Mg–Mg": 3.87, "Na–Na": 3.91, "Bi–Bi": 3.91}, "lowest_mixture_of_other_formulas": [{"formula": "NaBiS2", "space_group": "R-3m", "share_of_atoms": 0.667, "formation_energy_eV_per_atom": -0.878, "structure_is_from": "the Materials Project"}, {"formula": "MgS", "space_group": "Fm-3m", "share_of_atoms": 0.333, "formation_energy_eV_per_atom": -1.677, "structure_is_from": "the Materials Project"}], "energy_above_that_mixture_meV_per_atom": 34}, "structure": {"cell": {"a": 6.8, "b": 3.913, "c": 9.718, "beta": 90.59}, "sites": [["Na", "2e", 0.0831, 0.25, 0.181], ["Bi", "2e", 0.4075, 0.25, 0.8254], ["Mg", "2e", 0.7541, 0.25, 0.4962], ["S", "2e", 0.0929, 0.25, 0.6429], ["S", "2e", 0.4215, 0.25, 0.3528], ["S", "2e", 0.7474, 0.25, 0.0057]], "relaxed_in": "r²SCAN", "before_relaxation": {"source": "a calculated one from the Alexandria database", "space_group": "P2_1/m", "cell": {"a": 6.854, "b": 3.936, "c": 9.768, "beta": 90.72}, "sites": [["Na", "2e", 0.0828, 0.25, 0.1816], ["Bi", "2e", 0.4098, 0.25, 0.8251], ["Mg", "2e", 0.7547, 0.25, 0.495], ["S", "2e", 0.0939, 0.25, 0.6419], ["S", "2e", 0.4218, 0.25, 0.3531], ["S", "2e", 0.746, 0.25, 0.0062]]}}, "notes_on_the_results": {"notes": ["Through its 6 S, Na shares edges with 4 Na, 5 Bi and 3 Mg, and corners with 3 Bi and 3 Mg. Through its 6 S, Bi shares edges with 5 Na, 4 Bi and 3 Mg, and corners with 3 Na and 3 Mg. Through its 6 S, Mg shares edges with 3 Na, 3 Bi and 6 Mg, and corners with 3 Na and 3 Bi.", "The formation energy is relative to bcc Na, rhombohedral Bi, hcp Mg and orthorhombic S₈.", "No moments survive from a start with parallel spins.", "The band gap is direct, at the zone-boundary point k = (0, 0, 0.5). Here k is in the reciprocal axes of the conventional cell."]}, "run_times": {"relaxation_and_ground_state": ["The learned potential PET-MAD, first guess at the structure, which DFT may not use (12 atoms): 8 s on 4 vCPUs (AMD EPYC).", "r²SCAN single point, 3 runs (12 atoms): from 11 s (24 k-points) to 46 s (144 k-points) on 4 vCPUs (Intel Xeon), summing to 78 s.", "r²SCAN relaxation (12 atoms, 36 k-points, 7 steps): 15 s on 4 vCPUs (Intel Xeon).", "r²SCAN single point with band energies (12 atoms, 36 k-points, bands at 100 k-points): 8 s on 16 vCPUs (Intel Xeon).", "r²SCAN single point with band energies (12 atoms, 36 k-points, bands at 31 k-points): 21 s on 4 vCPUs (Intel Xeon).", "r²SCAN+SOC single point with band energies, 2 runs (12 atoms, 24 k-points): 12 s (bands at 15 k-points) and 12 s (with a search for the band edges over many further k-points) on 16 vCPUs (Intel Xeon).", "Together these used 17 vCPU-minutes."]}}